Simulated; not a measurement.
{"formula": "V8Au", "space_group": "I4/mmm", "property": "core-level shift in X-ray photoemission", "of": {"line": "Au 4f", "reference": "gold, in space group 225"}, "method": {"name": "r²SCAN without spin–orbit coupling, with a core electron lifted to the Fermi level on one atom in a supercell of 27 atoms, and the valence electrons relaxed (ΔSCF). Our own script subtracts the reference crystal's result", "program": "VASP 6.6.1", "known_error": "In our tests on 43 lines of metals it missed the measured shifts by 0.3 eV on average, and Pd's and Pt's in intermetallics were about 0.6 too high."}, "notes": ["A positive shift is a higher binding energy than the reference's. The initial-state part is from the level's depth in the ground state, and the screening part is positive where the hole is screened less well than in the reference. Satellites, vibrations and surfaces are left out.", "The level's depth is from the crystal's own cell, and the screening part from two runs of the supercell with the same settings, with the hole and without. There the hole's atom is a species of its own, and the others may have softer PAW files.", "The reference was calculated at its measured structure."], "structure": {"cell": {"a": 8.925, "c": 3.085}, "sites": [["V", "8h", 0.3255, 0.3255, 0], ["V", "8i", 0.3355, 0, 0], ["Au", "2a", 0, 0, 0]], "relaxed_in": "r²SCAN", "starting_structure": "a guess, made by putting other elements into another crystal's structure, and relaxing or resizing it with learned potentials"}, "values": {"binding_energy_from_the_fermi_level_eV": 85.2, "binding_energy_shift_eV": 1.2, "initial_state_part_eV": 1.51, "screening_part_eV": -0.31, "counted_from": "the Fermi level", "reference_counted_from": "the Fermi level"}, "ground_state": {"method": "r²SCAN", "program": "our DFT code", "energy_above_hull_meV_per_atom": 0, "magnetic_order": "none"}, "run_times": {"this_property": ["VASP, r²SCAN ground state with its core levels, 2 runs: 14 s (1 atom, 23×23×23 k-mesh) and 4.0 min (9 atoms, 768 k-points) on 16 vCPUs (AMD EPYC).", "VASP, r²SCAN ΔSCF core-level binding energy from a ground state and a core-hole run, 2 runs (27 atoms, 4×4×4 k-mesh): 2.1 to 7.7 min each on 16 vCPUs.", "Together these used 3.7 vCPU-hours.", "Its runs, timed or not, include those on its reference."]}}